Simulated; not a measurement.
{"formula": "MgCr2F12", "space_group": "P-1", "property": "electric field gradients and quadrupole couplings", "method": {"name": "r²SCAN+U+rVV10 (U = 1 eV on Cr)", "program": "dft", "known_error": "In our tests on 74 crystals, none a known magnet or with a U, 83 quadrupole couplings lay typically 10% from the measured ones, but small ones can be far off, and in four salts with nearly degenerate d orbitals Fe's Mössbauer splittings were mostly 1.6 to 3 times too large."}, "notes": ["The gradients are for atoms at rest. Vzz is the tensor's principal value of largest size. A coupling is the size of eQVzz/h, for the isotope's tabulated quadrupole moment Q (Stone, IAEA, INDC(NDS)-0833, 2021). A site's number counts its element's sites in the structure's order.", "The gradients are those of the magnetic state, whose order, uneven filling of the orbitals or slight distortion can give a site a gradient or an asymmetry that the structure's symmetry forbids. Where it makes a site's atoms differ, the largest is given. An NQR line leaves out the hyperfine field of that order, which would split it.", "The remaining notes are on the crystal's structure and ground state.", "In our tests on five chlorides and bromides, the gap in r²SCAN with a U was up to 1.5 eV too narrow. We have tested no fluoride, whose gap may be several eV too narrow.", "r²SCAN+U+rVV10 can choose the wrong magnetic order, or give one to a crystal that really has none."], "caution": "Some of these results are doubtful; see the notes after them.", "values": {"sites": {"Mg": {"Vzz_1e21_V_per_m2": -0.36, "asymmetry": 0.33, "Vzz_axis": "at 21° to its shortest bond (to F)", "isotope": "25Mg", "quadrupole_coupling_size_MHz": 1.75, "highest_NQR_line_MHz": 0.515}, "Cr": {"Vzz_1e21_V_per_m2": 10.3, "asymmetry": 0.67, "isotope": "53Cr", "quadrupole_coupling_size_MHz": 37.5, "highest_NQR_line_MHz": 20.1}, "F1": {"Vzz_1e21_V_per_m2": 9.65, "asymmetry": 0.42}, "F2": {"Vzz_1e21_V_per_m2": 11.3, "asymmetry": 0.52}, "F3": {"Vzz_1e21_V_per_m2": 11.5, "asymmetry": 0.08}, "F4": {"Vzz_1e21_V_per_m2": 11.6, "asymmetry": 0.19}, "F5": {"Vzz_1e21_V_per_m2": -10.7, "asymmetry": 0.97}, "F6": {"Vzz_1e21_V_per_m2": 10.0, "asymmetry": 0.8}}}, "structure": {"cell": {"a": 4.777, "b": 4.816, "c": 8.798, "alpha": 89.82, "beta": 90.69, "gamma": 119.48}, "sites": [["Mg", "1a", 0, 0, 0], ["Cr", "2i", 0.3391, 0.6636, 0.2623], ["F", "2i", 0.0365, 0.6639, 0.361], ["F", "2i", 0.0452, 0.3469, 0.1343], ["F", "2i", 0.3133, 0.9494, 0.1316], ["F", "2i", 0.356, 0.3095, 0.8711], ["F", "2i", 0.3639, 0.0399, 0.6287], ["F", "2i", 0.3723, 0.3742, 0.3589]], "relaxed_in": "r²SCAN+U+rVV10 (U = 1 eV on Cr)", "starting_structure": "a calculated one from the Alexandria database"}, "ground_state": {"method": "r²SCAN+U+rVV10", "program": "dft", "energy_above_hull_meV_per_atom": 0, "magnetic_order": "ferromagnetic", "kind_of_order_is_decided_in_this_method": false}, "notes_on_the_results": {"notes": ["Where the asymmetry is near 1, Vzz's sign and axis say little.", "The remaining notes are on the crystal's structure and ground state.", "The magnetic order is undecided, since the lowest states are too close to rank with confidence.", "The electrons with a U may settle in several states, and this is the lowest that a search found in this cell."]}, "run_times": {"this_property": ["r²SCAN+U+rVV10 single point with electric field gradients (15 atoms, 256 k-points, spin-polarised): 51 s on 16 vCPUs (AMD EPYC)."]}}